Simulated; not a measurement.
{"formula": "Pu2Br2Cl3", "space_group": "C2/m", "property": "magnetic ground state among collinear orders", "method": {"name": "r²SCAN+rVV10", "program": "dft", "known_error": "On compounds of Ce, Yb and the actinides in our tests, it told rightly whether a magnet has a net moment or is an antiferromagnet in 29 of 41, and gave moments to 30 of 43 that have no magnetic order."}, "notes": ["The moments are spins alone, and a site's is that within a sphere whose radius is about 0.4 of its atom's shortest bond.", "The values with spin–orbit coupling rest on a further run, with no atom moved and the spins started along c. All the others leave it out. A small change in an actinide's spin doesn't show that the coupling matters little.", "A partly filled 5f shell has several states in r²SCAN, and a calculation can end in one that is up to 0.1 eV per atom above the lowest, with another gap and another ranking of the magnetic orders. In our tests, r²SCAN put plutonium's dihalides, Pu₂Cl₅ and Pu₂Br₅ 50 to 150 meV per atom below mixtures of the metal and the trihalide. That is doubtful, since a study of the phase diagram of Pu and PuCl₃ found no lower chloride (Los Alamos report LADC-5728).", "The moments on plutonium are the spins alone, without the orbital moment, which opposes the spin and is usually as large or larger. The real moments on plutonium, and their order, may be quite different, or they may vanish. With five 5f electrons plutonium's real moment is about 1 μB at most, and with six it is zero, so a larger spin here doesn't mean a larger real moment.", "r²SCAN puts the filled 5f levels of plutonium too high and the empty ones too low, so the real gap may be much wider than r²SCAN's, as it was by 1.5 to 2 eV in our tests of three dioxides."], "caution": "Some of these results are doubtful; see the notes after them.", "structure": {"cell": {"a": 11.024, "b": 4.336, "c": 7.934, "beta": 110.64}, "sites": [["Pu", "4i", 0.3433, 0, 0.7808], ["Br", "4i", 0.3496, 0, 0.1859], ["Cl", "2a", 0, 0, 0], ["Cl", "4i", 0.1302, 0, 0.4413]], "relaxed_in": "r²SCAN+rVV10", "starting_structure": "a calculated one from the Alexandria database"}, "values": {"magnetic_order": "ferromagnetic", "kind_of_order_is_decided_in_this_method": true, "net_moment_μB_per_formula_unit": 11.0, "magnetisation_T": 0.72, "site_moments_μB": {"Pu": 5.13}, "with_spin_orbit": {"sizes_of_spin_moments_μB": {"Pu": 4.96}, "net_spin_moment_μB_per_formula_unit": 10.72}, "without_it_on_the_same_k_points": {"sizes_of_spin_moments_μB": {"Pu": 5.13}, "net_spin_moment_μB_per_formula_unit": 11.0}, "list_of_orders": [{"order": "parallel spins", "energy_meV_per_magnetic_atom": 0}, {"order": "spins opposed in none of the Pu–Pu pairs at 3.94 Å, all at 4.34 Å, half at 4.72 Å, half at 5.11 Å, all at 5.86 Å, half at 5.92 Å and none at 6.53 Å", "energy_meV_per_magnetic_atom": 2.3}, {"order": "spins opposed in none of the Pu–Pu pairs at 3.94 Å, all at 4.34 Å, half at 4.72 Å, half at 5.11 Å, all at 5.86 Å, half at 5.92 Å and all at 6.53 Å", "energy_meV_per_magnetic_atom": 2.3}, {"order": "spins opposed in none of the Pu–Pu pairs at 3.94 Å, none at 4.34 Å, none at 4.72 Å, all at 5.11 Å, none at 5.86 Å, all at 5.92 Å and all at 6.53 Å", "energy_meV_per_magnetic_atom": 4.5}]}, "ground_state": {"method": "r²SCAN+rVV10", "program": "dft", "energy_above_hull_meV_per_atom": 0}, "notes_on_the_results": {"notes": ["By their coarse meshes of k-points, the list's energies can be several meV off.", "The pairs that Cl bridges at over 140° are Pu–Cl–Pu at 5.86 Å (180°).", "This is the lowest state found from 17 collinear starts. The list's distances and energies, per Pu, are from rougher runs with fewer k-points, on the structure relaxed from parallel spins. With the full k-points, and relaxed only where that promised a gain, the best other state lies 2.4 meV per Pu higher. The list leaves out further states, from +4.7 up."]}}